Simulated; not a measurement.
{"formula": "Sc2Te3", "space_group": "Fddd", "property": "band gap", "method": {"name": "HSE06, without phonons or spin–orbit coupling, but for the values that name the coupling", "program": "dft"}, "notes": ["The change that spin–orbit coupling makes to the gap is from HSE06 made self-consistent with it.", "The gap with the coupling is the one to compare with measurement.", "In our tests on 16 gaps under 4 eV, HSE06 with the coupling was 0.2 eV narrower than measured on average, and it can be 1 eV narrower in an ionic crystal."], "caution": "Some of these results are doubtful; see the notes after them.", "values": {"band_gap_eV": 0.6, "gap_type": "direct", "valence_top_at": "Γ", "conduction_bottom_at": "Γ", "least_direct_gap_eV": 0.6, "band_gap_with_spin_orbit_eV": 0.25, "least_direct_gap_with_spin_orbit_eV": 0.25}, "structure": {"origin_choice": 2, "cell": {"a": 8.255, "b": 11.661, "c": 24.681}, "sites": [["Sc", "16g", 0.125, 0.125, 0.0428], ["Sc", "16g", 0.125, 0.125, 0.3746], ["Te", "16e", 0.378, 0.125, 0.125], ["Te", "32h", 0.1247, 0.3749, 0.5419]], "relaxed_in": "r²SCAN+rVV10", "starting_structure": "a measured one from the Crystallography Open Database"}, "ground_state": {"method": "r²SCAN+rVV10", "program": "dft", "energy_above_hull_meV_per_atom": 0, "band_gap_eV": 0.24, "band_gap_with_spin_orbit_eV": 0.0, "magnetic_order": "none"}, "notes_on_the_results": {"notes": ["In so narrow a gap the coupling may have inverted the bands, which this calculation doesn't check."], "on_the_method": {"known_error": "In our tests on 27 semiconductors to which it gave under 1 eV, HSE06 missed the measured gap by 0.2 eV on average."}}, "run_times": {"this_property": ["HSE06 single point with band energies, 4 runs (20 atoms): from 41 s (25 k-points, bands at 2 k-points) to 58 s (32 k-points, bands at 4 k-points) on 32 vCPUs (AMD EPYC), summing to 3.3 min.", "HSE06 single point with band energies, 2 runs (20 atoms, 9 k-points): 35 s (bands at 2 k-points) and 45 s (bands at 4 k-points) on 16 vCPUs (AMD EPYC).", "HSE06+SOC single point with band energies, 2 runs (20 atoms, 25 k-points): 17 min (bands at 1 k-point) and 24 min (bands at 4 k-points) on 8 vCPUs (AMD EPYC).", "Together these used 7.6 vCPU-hours."]}}